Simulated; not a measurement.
{"formula": "CdZnTe2", "space_group": "R3m", "property": "point defect", "of": {"defect": "Li on Zn's site"}, "method": {"name": "DD-RSH-CAM supercell at one k-point, with the atoms held where r²SCAN+rVV10 left them after a search in PBEsol, and corrected for its size", "program": "VASP 6.6.1, with our DFT code for the band gap and the permittivities, and pydefect 0.10.1 for the correction", "known_error": "Four deep acceptors' levels were 0.4 to 1.2 eV deeper than measured."}, "notes": ["Charges from +1 to −1 were calculated, in a supercell of 48 atoms whose images lie 11.8 Å apart. There, at one mean-value k-point, away from Γ, VASP relaxed eight defect structures with PBEsol, and then, with r²SCAN+rVV10, the best at each charge that the defect held. A relaxation stops, often at its first step in the second functional, once it is predicted to gain under 4 meV more in the first or 8 meV in the second, and that gain is counted. One that runs out of steps may have up to 50 meV left. The size correction (after Kumagai and Oba) uses a static permittivity of 10.5 to 10.7 by axis.", "Only the nearest neighbours are listed, so longer bonds may be left out.", "A shallow level's depth isn't the hybrid's own, since the model takes its mass and permittivity from the study in r²SCAN.", "The remaining notes are on the crystal's structure and ground state.", "The gap in r²SCAN+rVV10 is typically 20 to 30% too narrow, by our tests.", "With spin–orbit coupling a gap in r²SCAN+rVV10 is usually too narrow, so it needn't be nearer the real one than the gap without."], "caution": "Some of these results are doubtful; see the notes after them.", "values": {"host_band_gap_eV": 2.11, "stable_charges": [0, -1], "transition_levels": [{"charges": "0/-1", "above_valence_band_eV": 0.06, "below_conduction_band_eV": 2.05, "kind": "shallow acceptor"}]}, "structure": {"cell": {"a": 4.446, "c": 21.933}, "sites": [["Cd", "3a", 0, 0, 0], ["Zn", "3a", 0, 0, 0.4977], ["Te", "3a", 0, 0, 0.128], ["Te", "3a", 0, 0, 0.6176]], "relaxed_in": "r²SCAN+rVV10", "starting_structure": "a calculated one from the Alexandria database"}, "ground_state": {"method": "r²SCAN+rVV10", "program": "our DFT code", "energy_above_hull_meV_per_atom": 21, "magnetic_order": "none"}, "notes_on_the_results": {"notes": ["VASP then ran DD-RSH-CAM on two of the defect's structures and on the perfect cell, with the atoms held. Those are the states that were stable in r²SCAN or might become so, and the hybrid hasn't tested any other charge. The valence-band top is the perfect cell's highest level, moved by r²SCAN's step from its k-point to the true top, and the gap of 2.1 eV is DD-RSH-CAM's by our DFT code. These values leave out spin–orbit coupling, which narrows the ground state's gap by 0.27 eV. DD-RSH-CAM's share of exact exchange falls from 100% at short range to 13% at long range, which is the inverse of the crystal's electronic permittivity, and is half way between at 0.4 Å.", "As the Fermi level rises through the gap, the defect's charge goes from 0 to −1. (0/−1) is shallow: no deeper state of its hole was found, and a hydrogen-like model with a calculated band mass of 0.53 free-electron masses binds it by roughly 0.064 eV. No positive state was found to be stable in the gap.", "Counting from the valence-band top, the study from r²SCAN+rVV10's energies, in HSE06's gap of 1.7 eV, has (0/−1) shallow, about 0.064 eV from the valence-band top by a hydrogen-like model.", "At a charge of −1, it has 4 Te at 2.67 to 2.75 Å, where Zn had 4 Te at 2.63 to 2.69 Å.", "In DD-RSH-CAM some of the charge is in a band at a charge of 0, so that state is left out.", "These further numbers aren't settled. A state at a charge of 0 isn't counted, since some of the charge is in a band. If it is counted, then by DD-RSH-CAM's own states, at 0 and −1, (0/−1) lies 0.25 eV above the valence-band top. The energy of so spread a hole depends on the cell. At its one k-point, the perfect crystal's highest filled level lies 0.15 eV below the valence-band top, and the hole gains up to 0.21 eV by exchange with itself.", "The remaining notes are on the crystal's structure and ground state.", "Another structure of this formula, one from the Materials Project in space group I-42d, lies 18 meV per atom below the crystal."]}, "run_times": {"this_property": ["Our DFT code, r²SCAN DFPT permittivity and Born charges with their ground state (4 atoms, 196 k-points, 784-point k-mesh for the density and further k-points of its own for the field's response): 57 s on 4 vCPUs (AMD EPYC).", "Our DFT code, RPA@r²SCAN dielectric matrix at one q-point with its ground state (4 atoms, 4 k-points, 1,124 empty bands, 150 eV screening cutoff): 8 s on 16 vCPUs (AMD EPYC).", "Our DFT code, DD-RSH-CAM single point (4 atoms, 108 k-points): 24 s on 16 vCPUs (AMD EPYC).", "Our DFT code, r²SCAN single point, 2 runs (4 atoms): 6 s (108 k-points) and 7 s (338 k-points) on 4 vCPUs (AMD EPYC).", "Our DFT code, r²SCAN single point with band energies, 3 runs (4 atoms): from 4 s (108 k-points, bands at 3 k-points) to 15 s (196 k-points, bands at 4 k-points) on 4 vCPUs (AMD EPYC), summing to 27 s.", "Our DFT code, HSE06 single point (4 atoms, 108 k-points): 17 s on 16 vCPUs (AMD EPYC).", "Our DFT code, r²SCAN DFPT Γ-point phonons, permittivity and Born charges with their ground state (4 atoms, 196 k-points, 784-point k-mesh for the density and further k-points of its own for the field's response): 33 s on 16 vCPUs (AMD EPYC).", "pydefect, finite-size charge corrections, 8 runs: 3 to 4 s each on 4 vCPUs (AMD EPYC), summing to 25 s.", "Its runs, timed or not, include those on the perfect crystal, and the semilocal search for the defect's structures."]}}